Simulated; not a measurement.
{"formula": "ZnSe", "space_group": "P6_3mc", "property": "Pockels effect", "method": {"name": "r²SCAN perturbation theory for χ⁽²⁾, the Raman tensors, the Born charges and the vibrations at Γ, in a clamped cell at 0 K and at low optical frequency", "program": "The DFT code, with our own scripts for combining those by Veithen, Gonze and Ghosez's formula", "known_error": "In our tests on ten bulk crystals with gaps over 1.5 eV in r²SCAN, a main entry was typically 16% from the measured one and 0.6 to 1.3 times it, but three or four times off against films of AlN and GaN, and other entries were rougher."}, "notes": ["r is in Voigt's notation, with x along a and z along c. Symmetry gives the entries that aren't listed, and all change sign in the inverted crystal.", "Each largest value is over all polarisations of the light and directions of the field. The field's sense, which isn't given, is the one that makes r positive, and its parts' signs follow that.", "A field E changes the refractive index n by −n³rE/2.", "The remaining notes are on the crystal's structure and ground state.", "A crystal with this formula and space group has been made, but this one began from another, predicted structure, and needn't have the same arrangement of atoms.", "The gap in r²SCAN is typically 20 to 30% too narrow, by our tests."], "structure": {"cell": {"a": 4.004, "c": 13.112}, "sites": [["Zn", "2a", 0, 0, 0], ["Zn", "2b", "1/3", "2/3", 0.2498], ["Se", "2a", 0, 0, 0.187], ["Se", "2b", "1/3", "2/3", 0.4374]], "relaxed_in": "r²SCAN", "starting_structure": "a calculated one from the Alexandria database"}, "values": {"largest_r_pm_per_V": 2.76, "largest_n3r_pm_per_V": 44.5, "largest_n3r_over_the_permittivity_along_the_field_pm_per_V": 4.67, "of_the_largest_r": {"light_polarised": "along c", "field": "along c", "electrons_part_pm_per_V": 2.49, "ions_part_pm_per_V": 0.27, "clamped_permittivity_along_the_field": 9.53, "vibrations_that_give_most": [{"frequency_cm-1": 203, "part_pm_per_V": 0.25, "kinetic_energy": "54% on Zn and 46% on Se"}]}, "r_pm_per_V": {"r33": -2.76, "r13": 1.32, "r51": 1.3}, "electrons_parts_pm_per_V": {"r33": -2.49, "r13": 1.15, "r51": 1.14}, "ions_parts_pm_per_V": {"r33": -0.27, "r13": 0.17, "r51": 0.16}, "refractive_indices_for_light_polarised": {"across c": 2.518, "along c": 2.526}}, "measured": ["Measured on ZnSe (F-43m): refractive index 2.44 (at 2000 nm, 298 K).", "Measured on ZnSe (F-43m): refractive index 2.44 (at 2300 nm).", "Measured on ZnSe (F-43m): refractive index 2.4 (at 2500 nm).", "Measured on ZnSe (phase not stated): refractive index 2.39 (single crystal, at 10600 nm, cubic).", "Measured on ZnSe (F-43m): refractive index 2.4 (mean value)."], "ground_state": {"method": "r²SCAN", "program": "dft", "energy_above_hull_meV_per_atom": 0, "magnetic_order": "none"}, "notes_on_the_results": {"notes": ["The electrons' response keeps r²SCAN's own gap, which is about 1.9 eV on its k-mesh, though a mesh can miss the band edges. The cell is clamped, as above its acoustic resonances, so the part that a piezoelectric strain adds is left out.", "The product n³r is largest for about the same light and field as r.", "The ratio of n³r to the clamped permittivity along the field is largest for about the same light and field as r."]}, "run_times": {"this_property": ["r²SCAN DFPT Raman tensors and χ⁽²⁾ with their ground state (8 atoms, 72 k-points, 576-point k-mesh for the density and further k-points of its own for the field's response): 6.0 min on 16 vCPUs (Intel Xeon).", "r²SCAN DFPT Γ-point phonons, permittivity and Born charges with their ground state (8 atoms, 98 k-points, 300-point k-mesh for the density and further k-points of its own for the field's response): 38 s on 16 vCPUs (AMD EPYC).", "Together these used 1.8 vCPU-hours."]}}